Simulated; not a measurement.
{"formula": "RbNpSnTe3", "space_group": "P2_1/m", "property": "effective masses", "method": {"name": "r²SCAN+rVV10 without spin–orbit coupling or phonons, as the bare bands' conductivity masses, averaged over each edge's carriers at 300 K", "program": "The DFT code and BoltzTraP2 26.3.1", "known_error": "We have no test on magnets or on f bands, whose masses depend strongly on the functional."}, "notes": ["A carrier's mass is the harmonic mean over directions.", "The distance to the next band is the least at one k-point, among the states within 0.1 eV of the edge.", "A density-of-states mass is that of one band with both spins which would hold as many carriers.", "The moments are held in their order, which a real crystal may have lost at 300 K. Another order, even of nearly the same energy, can halve or double a heavy mass.", "Values are capped at 50 mₑ. A heavier mass is only rough, and the interpolation's noise can make it far too light.", "In reality an actinide's 5f bands are much changed by spin–orbit coupling and by correlation, which are left out, so the figures for any edge that is made of them are only a rough guide.", "Coordinates of k are in the reciprocal axes of the conventional cell.", "The remaining notes are on the crystal's structure and ground state.", "A partly filled 5f shell has several states in r²SCAN, and a calculation can end in one that is up to 0.1 eV per atom above the lowest, with another gap and another ranking of the magnetic orders.", "The ground state's moments on neptunium are the spins alone, without the orbital moments that spin–orbit coupling brings. The real moments on neptunium, and their order, may be quite different, or they may vanish.", "The ground state's two gaps alone don't show whether spin–orbit coupling has inverted the bands.", "With moments on an open 5f shell, the gap in r²SCAN+rVV10 was typically one to two thirds of HSE06's in our tests, both without spin–orbit coupling, which may narrow them.", "With spin–orbit coupling a gap in r²SCAN+rVV10 is usually too narrow, unless the bands are inverted, so it needn't be nearer the real one than the gap without.", "r²SCAN+rVV10 can choose the wrong magnetic order, or give one to a crystal that really has none."], "caution": "Some of these results are doubtful; see the notes after them.", "structure": {"cell": {"a": 9.399, "b": 4.475, "c": 11.861, "beta": 108.42}, "sites": [["Rb", "2e", 0.2265, 0.25, 0.2749], ["Np", "2e", 0.6373, 0.25, 0.1593], ["Sn", "2e", 0.128, 0.25, 0.5536], ["Te", "2e", 0.1095, 0.25, 0.7882], ["Te", "2e", 0.609, 0.25, 0.8897], ["Te", "2e", 0.6554, 0.25, 0.4332]], "relaxed_in": "r²SCAN+rVV10", "starting_structure": "a calculated one from the Alexandria database"}, "values": {"electron_mass_mₑ": 0.35, "electron_masses_by_direction_mₑ": {"along b": 0.14, "along a": 0.77, "normal to the ab plane": 8.6}, "electron_density_of_states_mass_mₑ": 0.84, "effective_density_of_conduction_states_at_300_K_per_cm3": 1.9e+19, "conduction_bottom_at": "Γ", "distance_to_the_next_conduction_band_of_its_spin_eV": 0.36, "distance_to_the_conduction_bottom_of_the_other_spin_eV": 0.01, "hole_mass_mₑ": 0.8, "hole_masses_by_direction_mₑ": {"along b": 0.27, "at 6° from the normal to the bc plane": "over 50", "at 6° from c": "over 50"}, "hole_density_of_states_mass_mₑ": 2.7, "effective_density_of_valence_states_at_300_K_per_cm3": 1.1e+20, "valence_top_at": "zone-boundary point k = (0, 0, 0.5)", "distance_to_the_next_valence_band_of_its_spin_eV": 0.0, "distance_to_the_valence_top_of_the_other_spin_eV": 0.56}, "ground_state": {"method": "r²SCAN+rVV10", "program": "dft", "energy_above_hull_meV_per_atom": 32, "magnetic_order": "ferromagnetic", "kind_of_order_is_decided_in_this_method": false}, "notes_on_the_results": {"notes": ["Spin–orbit coupling, which is left out, takes much of r²SCAN+rVV10's gap, so the real masses may be far from these, and even several times lighter.", "The conduction band comes within 0.02 eV of its bottom at the zone-boundary point k = (0, 0, 0.5) too.", "Holes, whose edge lies at the zone-boundary point k = (0, 0, 0.5): 0.27 mₑ along b, 72 at 6° from the normal to the bc plane and 180 at 6° from c, with a harmonic mean of 0.80. Their density-of-states mass, that of one band with both spins which would hold as many carriers as all their valleys do, is 2.72 mₑ. At the edge's own wavevector, the next band of its spin lies 0.03 eV lower. Among the states within 0.1 eV of the edge, that vertical distance falls to zero. The other spin's edge lies about 0.56 eV lower.", "HSE06 puts the valence top at Γ, so the holes' masses may differ from these.", "The gap of these bands, 0.56 eV, is well under HSE06's, 1.15, so a light band's mass is probably too light.", "The remaining notes are on the crystal's structure and ground state.", "The magnetic order is undecided, since an order that lay near or below parallel spins in rougher runs has no final run on this structure."]}, "run_times": {"this_property": ["r²SCAN+rVV10 single point with band energies, 7 runs (12 atoms, 84 k-points, spin-polarised): from 7.5 min (bands at 2 k-points) to 21 min (bands at 101 k-points) on 16 vCPUs, summing to 91 min.", "BoltzTraP2, band interpolation and Boltzmann transport (12 atoms, 7 bands, 596 irreducible k-points): 27 s on 4 vCPUs (AMD EPYC).", "Together these used 24 vCPU-hours."]}}